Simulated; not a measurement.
{"formula": "ScTiRu2", "space_group": "P4/mmm", "property": "Bader charges", "method": {"name": "r²SCAN, with Bader's analysis of the density", "program": "our DFT code", "known_error": "In our tests on over 100 crystals, our DFT code's and VASP's mean charges of an element differed by 0.01 e in the median, and by about 0.3 e at most, in perchlorates, where our DFT code's match a calculation with all the electrons."}, "notes": ["A Bader charge is not an oxidation state: in a salt it's usually smaller, and in an alloy it also counts how the atoms share the space.", "Our own script averages the atoms' charges, and gives any maximum of the density on a bond between two like atoms of a non-metal or metalloid to those atoms.", "Electrons between the atoms, as in an electride, count as an atom's unless the density has a maximum there."], "values": {"mean_charges_e": {"Sc": 1.48, "Ti": 1.39, "Ru": -1.44}, "mean_basin_volumes_Å3": {"Sc": 9.4, "Ti": 9.8, "Ru": 20.9}}, "structure": {"cell": {"a": 4.423, "c": 3.118}, "sites": [["Sc", "1a", 0, 0, 0], ["Ti", "1c", 0.5, 0.5, 0], ["Ru", "2e", 0, 0.5, 0.5]], "relaxed_in": "r²SCAN", "starting_structure": "a calculated one from the Alexandria database"}, "ground_state": {"method": "r²SCAN", "program": "our DFT code", "energy_above_hull_meV_per_atom": 28, "magnetic_order": "none"}, "notes_on_the_results": {"notes": ["The remaining notes are on the crystal's structure and ground state.", "The crystal lies 28 meV per atom above another structure of this formula, one from OQMD in space group P4/mmm too but with its atoms arranged differently."]}, "run_times": {"this_property": ["Our DFT code, r²SCAN single point with Bader charges (4 atoms, 3,388 k-points): 37 s on 4 vCPUs (Intel Xeon)."]}}